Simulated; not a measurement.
{"formula": "Na2LaAcTe4", "space_group": "P2/m", "property": "Bader charges", "method": {"name": "r²SCAN+rVV10, with Bader's analysis of the density", "program": "our DFT code", "known_error": "In our tests on over 100 crystals, our DFT code's and VASP's mean charges of an element differed by 0.01 e in the median, and by about 0.3 e at most, in perchlorates, where our DFT code's match a calculation with all the electrons."}, "notes": ["A Bader charge is not an oxidation state: in a salt it's usually smaller, and in an alloy it also counts how the atoms share the space.", "Our own script averages the atoms' charges, and gives any maximum of the density on a bond between two like atoms of a non-metal or metalloid to those atoms.", "The values leave out spin–orbit coupling.", "The remaining notes are on the crystal's structure and ground state.", "The gap in r²SCAN+rVV10 is typically 20 to 30% too narrow, by our tests.", "With spin–orbit coupling a gap in r²SCAN+rVV10 is usually too narrow, so it needn't be nearer the real one than the gap without."], "structure": {"cell": {"a": 7.894, "b": 4.683, "c": 8.115, "beta": 110.03}, "sites": [["Na", "1a", 0, 0, 0], ["Na", "1f", 0, 0.5, 0.5], ["La", "1e", 0.5, 0.5, 0], ["Ac", "1g", 0.5, 0, 0.5], ["Te", "2m", 0.2528, 0, 0.7573], ["Te", "2n", 0.2484, 0.5, 0.2429]], "relaxed_in": "r²SCAN+rVV10", "starting_structure": "a calculated one from the Alexandria database"}, "values": {"mean_charges_e": {"Na": 0.86, "La": 1.76, "Ac": 1.9, "Te": -1.35}, "mean_basin_volumes_Å3": {"Na": 10.5, "La": 23.8, "Ac": 27.1, "Te": 52.5}}, "ground_state": {"method": "r²SCAN+rVV10", "program": "our DFT code", "energy_above_hull_meV_per_atom": 3, "magnetic_order": "none"}, "run_times": {"this_property": ["Our DFT code, r²SCAN+rVV10 single point with Bader charges (8 atoms, 128 k-points): 45 s on 4 vCPUs (Intel Xeon)."]}}